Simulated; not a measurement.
{"material": "amorphous Si₅₇Al₂₇Mg₁₆ oxide", "family": "silicate glasses and oxynitrides", "design": {"base": "Si", "second": "Mg", "second_percent": 16, "third": "Al", "third_percent": 27, "fourth": null, "fourth_percent": 0, "nitrogen": 0}, "nominal_atomic_percent": {"Al": 9.98, "Mg": 5.91, "O": 63.03, "Si": 21.07}, "method": "One cell of this glass, which learned potentials quenched from the melt and DFT then relaxed. One cell's values scatter about the glass's. Springs kept the hot anions from pairing. So fast a quench leaves more disorder than a real glass has, and the composition may really crystallise or unmix. VASP then calculated the cells in r²SCAN+rVV10 at one k-point, without spin. A cell counts as relaxed if no force is over 0.15 eV/Å. A learned potential proposes how the ions follow a strain or a field, and directions in which it slides are pinned. That can leave one cell's modulus a fifth too high. The moduli are Voigt's averages, an upper bound. Neighbours are counted within 1.32 times the cation's usual distance to its three nearest anions, and their means are over the cations. The mean bond length averages each kind of bond's median. The formation energy is from the elements' crystals and molecules, whose runs had their own cutoff and k-meshes, with no correction. The electrons' responses are plain r²SCAN's. The spectrum is of independent electrons on a finer mesh, with the empty bands raised by HSE06's shift. Tauc's line is fitted where α is 30,000 to 200,000 per cm, and no gap is given where it ends well below the cells' lowest transitions. The index is at 633 nm, from ε∞ in a finite field, with that spectrum's dispersion.", "check_against_measurements": {"summary": "Against measurements on dense films and bulk glasses of oxides and oxynitrides, this method's mean error, and its root-mean-square error in a change, were: density 1% low and 5% (45 cases); Young's modulus 18% low and 21% (29 cases); index 1% high and 3% (34 cases); dielectric constant κ 3% low and 37% (76 cases); Tauc gap 13% low and 23% (31 cases, and 1 with no value). Over amorphous materials of all sorts, they were 1% high and 2% for 50 bond lengths, and 1% high and 13% for 53 coordination numbers. No formation energy or thermal conductivity was compared.", "properties": {"density": {"bar": "met", "least_change_taken_as_resolved": "12%"}, "Young's modulus": {"bar": "missed, with an error in a change of 21% (23% among films), against a bar of 11% and 64% for predicting no change", "least_change_taken_as_resolved": "26%"}, "refractive index": {"bar": "missed, with an error in a change of 4.1% among films, against a bar of 3.5% and 19% for predicting no change", "least_change_taken_as_resolved": "7%"}, "dielectric constant κ": {"bar": "missed, with an error in a change of 37% (45% among films), against a bar of 15% and 90% for predicting no change", "least_change_taken_as_resolved": "57%"}, "Tauc gap": {"bar": "missed, with an error in a change of 23%, against a bar of 9% and 39% for predicting no change", "least_change_taken_as_resolved": "26%"}, "mean bond length": {"bar": "missed, with an error in a change of 2.7% among films, against a bar of 2% and 22% for predicting no change", "least_change_taken_as_resolved": "4%"}, "mean coordination number": {"bar": "missed, with an error in a change of 13% (15% among films), against a bar of 10% and 69% for predicting no change", "least_change_taken_as_resolved": "17%"}}}, "atoms_in_the_cell": {"Al": 10, "Mg": 6, "O": 63, "Si": 21}, "density_g_per_cm3": 2.524, "youngs_modulus_gpa": 71.031, "mean_coordination": 4.054, "mean_bond_length_angstrom": 1.725, "formation_energy_ev_per_atom": -2.977, "static_dielectric_constant": 5.707, "refractive_index": 1.546, "tauc_gap_ev": 6.094, "bulk_modulus_gpa": 46.502, "shear_modulus_gpa": 28.517, "electronic_dielectric_constant": 2.36, "hse06_gap_between_levels_at_gamma_ev": 5.587, "failures": [], "structure_from_the_learned_potential": {"cubic_cell_side_angstrom": 11.041, "positions_angstrom": {"Al": [[0.36, 9.443, 3.322], [0.193, 3.752, 1.28], [2.697, 8.485, 10.113], [10.246, 6.095, 6.063], [3.505, 6.451, 7.688], [9.455, 5.114, 3.201], [5.362, 2.325, 4.565], [6.934, 2.671, 6.698], [10.212, 7.147, 1.586], [10.93, 2.28, 8.74]], "Mg": [[1.649, 0.943, 6.975], [8.612, 10.103, 2.623], [3.063, 3.975, 10.077], [5.509, 4.559, 8.917], [7.489, 10.388, 8.129], [4.941, 6.954, 10.52]], "O": [[0.784, 10.961, 2.615], [8.405, 6.411, 2.409], [2.872, 7.595, 6.148], [7.42, 9.47, 1.245], [9.3, 2.103, 9.253], [8.168, 0.934, 2.881], [4.137, 3.236, 8.562], [8.123, 6.381, 8.88], [4.261, 8.241, 4.002], [9.451, 7.265, 0.021], [1.61, 8.401, 3.951], [5.444, 5.976, 4.553], [6.682, 4.649, 1.66], [6.302, 10.756, 10.02], [0.56, 6.038, 7.114], [7.286, 2.817, 10.896], [2.962, 6.873, 10.849], [7.061, 6.482, 6.529], [9.381, 10.394, 7.043], [4.401, 8.952, 10.433], [4.351, 3.633, 4.075], [2.467, 10.282, 6.821], [2.891, 5.962, 4.163], [10.065, 8.714, 2.444], [10.451, 9.866, 4.774], [9.166, 7.895, 6.155], [8.02, 9.013, 9.734], [6.971, 4.126, 7.726], [7.845, 1.268, 7.231], [4.961, 6.393, 8.637], [10.748, 1.57, 7.129], [9.188, 4.978, 6.853], [3.065, 1.214, 2.575], [6.901, 6.8, 0.028], [8.593, 0.439, 11.003], [1.315, 1.187, 8.99], [9.933, 2.806, 0.564], [0.418, 3.888, 8.849], [0.908, 7.243, 1.214], [4.842, 10.85, 1.195], [3.686, 0.426, 9.945], [7.109, 2.608, 4.901], [1.674, 9.849, 10.295], [5.175, 2.432, 6.38], [6.949, 8.123, 4.483], [5.341, 0.92, 3.617], [2.529, 5.263, 8.559], [3.934, 4.845, 6.39], [10.27, 5.995, 4.405], [5.831, 7.111, 2.248], [2.641, 8.028, 8.401], [6.865, 9.131, 6.923], [2.525, 2.509, 6.447], [1.644, 4.584, 0.38], [5.018, 4.384, 10.775], [0.879, 2.657, 2.431], [8.964, 3.5, 3.418], [10.491, 5.25, 1.801], [1.646, 1.23, 0.44], [0.594, 6.355, 9.792], [9.365, 1.424, 5.086], [0.435, 8.672, 6.957], [5.184, 2.392, 1.433]], "Si": [[7.035, 6.229, 1.607], [4.123, 5.056, 4.72], [10.179, 9.226, 6.183], [5.638, 7.415, 3.825], [8.783, 2.088, 10.773], [3.795, 3.207, 7.002], [2.058, 8.798, 7.064], [1.519, 1.235, 2.094], [7.867, 5.506, 7.528], [1.47, 6.222, 0.144], [7.434, 7.974, 6.049], [6.047, 3.515, 0.676], [8.443, 2.086, 3.915], [7.626, 10.189, 10.923], [9.358, 0.967, 6.6], [8.204, 7.386, 10.154], [2.838, 7.575, 4.445], [2.041, 0.368, 10.189], [0.898, 5.371, 8.526], [4.608, 1.061, 2.205], [4.792, 10.518, 10.662]]}}, "structure_relaxed_by_dft": {"cubic_cell_side_angstrom": 10.983, "positions_angstrom": {"Al": [[0.363, 9.426, 3.348], [0.166, 3.719, 1.245], [2.659, 8.413, 10.077], [10.174, 6.092, 5.959], [3.522, 6.361, 7.688], [9.441, 5.115, 3.16], [5.271, 2.244, 4.587], [6.899, 2.693, 6.643], [10.148, 7.177, 1.589], [10.882, 2.255, 8.654]], "Mg": [[1.666, 0.928, 6.903], [8.555, 10.117, 2.495], [3.09, 3.996, 10.079], [5.582, 4.48, 9.025], [7.425, 10.391, 8.046], [4.931, 6.962, 10.548]], "O": [[0.909, 10.928, 2.712], [8.41, 6.468, 2.392], [2.879, 7.527, 6.122], [7.349, 9.342, 1.199], [9.273, 1.953, 9.179], [8.057, 0.978, 2.801], [4.156, 3.241, 8.584], [8.212, 6.333, 8.769], [4.221, 8.152, 3.919], [9.44, 7.328, 10.983], [1.575, 8.346, 3.973], [5.423, 5.886, 4.456], [6.822, 4.609, 1.632], [6.243, 10.71, 9.954], [0.45, 6.02, 7.112], [7.251, 2.77, 10.754], [2.955, 6.814, 10.836], [6.919, 6.548, 6.542], [9.338, 10.355, 7.055], [4.354, 8.914, 10.402], [4.272, 3.553, 4.084], [2.512, 10.215, 6.787], [2.849, 5.894, 4.147], [10.018, 8.769, 2.411], [10.429, 9.848, 4.804], [9.099, 7.869, 6.112], [7.942, 8.958, 9.605], [6.929, 4.131, 7.687], [7.801, 1.292, 7.171], [4.941, 6.283, 8.705], [10.713, 1.593, 7.02], [9.018, 4.965, 6.579], [3.094, 1.376, 2.318], [6.926, 6.716, 10.942], [8.544, 0.38, 0.005], [1.319, 1.177, 8.902], [9.854, 2.77, 0.549], [0.277, 3.897, 8.832], [0.919, 7.216, 1.278], [4.884, 10.749, 1.242], [3.624, 0.471, 10.012], [7.02, 2.589, 4.842], [1.632, 9.777, 10.22], [5.146, 2.42, 6.392], [6.908, 8.046, 4.388], [5.14, 0.771, 3.747], [2.469, 5.193, 8.503], [3.947, 4.841, 6.385], [10.306, 6.048, 4.296], [5.794, 7.024, 2.147], [2.66, 7.949, 8.373], [6.809, 9.221, 6.749], [2.505, 2.543, 6.472], [1.636, 4.536, 0.399], [4.988, 4.26, 10.86], [0.825, 2.669, 2.454], [8.925, 3.521, 3.439], [10.399, 5.227, 1.708], [1.42, 1.202, 0.418], [0.602, 6.345, 9.784], [9.264, 1.372, 5.014], [0.45, 8.635, 6.973], [5.447, 2.309, 1.653]], "Si": [[7.072, 6.204, 1.553], [4.087, 4.995, 4.697], [10.136, 9.187, 6.197], [5.599, 7.333, 3.735], [8.742, 2.016, 10.692], [3.79, 3.217, 7.028], [2.084, 8.733, 7.04], [1.501, 1.275, 2.071], [7.795, 5.513, 7.418], [1.456, 6.179, 0.203], [7.364, 7.992, 5.966], [6.108, 3.444, 0.748], [8.36, 2.1, 3.87], [7.56, 10.09, 10.83], [9.312, 0.968, 6.543], [8.215, 7.349, 10.037], [2.806, 7.506, 4.425], [1.967, 0.365, 10.146], [0.841, 5.351, 8.506], [4.638, 1.014, 2.246], [4.75, 10.472, 10.645]]}}, "run_times": ["melt and quench on the learned potential PET-MAD-S 1.6 (with VASP's single points, to correct its pressure), 6 runs (100 atoms): 4,120 to 6,064 s each on 4 vCPUs (AMD EPYC, Intel Xeon).", "r²SCAN+rVV10 relaxation in VASP, 6 runs (100 atoms): 224 to 650 s each on 16 vCPUs (AMD EPYC, Intel Xeon).", "r²SCAN response to a field in VASP, 4 runs (100 atoms): 531 to 1,105 s each on 16 vCPUs (AMD EPYC, Intel Xeon).", "r²SCAN+rVV10 force constants in VASP, 4 runs (100 atoms): 425 to 692 s each on 16 vCPUs (AMD EPYC, Intel Xeon).", "r²SCAN+rVV10 elastic constants in VASP, 6 runs (100 atoms): 606 to 1,158 s each on 16 vCPUs (AMD EPYC, Intel Xeon).", "HSE06 levels in VASP, 4 runs (100 atoms): 98 to 151 s each on 16 vCPUs (AMD EPYC, Intel Xeon).", "r²SCAN optical spectrum in VASP, 4 runs (100 atoms): 344 to 445 s each on 16 vCPUs (AMD EPYC, Intel Xeon)."]}